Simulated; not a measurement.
{"formula": "Y3PtAu2In3", "space_group": "P-62m", "property": "plasma frequency and Fermi velocity", "method": {"name": "r²SCAN", "program": "The DFT code and BoltzTraP2 26.3.1", "known_error": "In our tests on 28 metals, its plasma frequencies missed the measured ones by 13% in the median and were mostly too high, most of all in the magnets Fe and FeSn, at 1.7 and 2.6 times the measured."}, "notes": ["BoltzTraP2 interpolated the bands from 108 irreducible k-points. The sums over the Fermi surface are at 300 K, without spin–orbit coupling. The plasma frequency is Drude's, unscreened. All electrons are taken to have one mean free path λ, which isn't calculated. Correlations that make electrons heavier are left out."], "values": {"plasma_frequency_eV": 3.8, "rms_fermi_velocity_1e5_m_per_s": 5.41, "resistivity_times_mean_free_path_1e-16_ohm_m2": 19.2, "lowest_plasma_frequency_eV": 2.65, "highest_plasma_frequency_eV": 5.42, "resistivity_times_mean_free_path_along_best_axis_1e-16_ohm_m2": 9.36, "resistivity_times_mean_free_path_along_worst_axis_1e-16_ohm_m2": 40.1}, "structure": {"cell": {"a": 7.673, "c": 3.957}, "sites": [["Y", "3f", 0.4019, 0, 0], ["Pt", "1a", 0, 0, 0], ["Au", "2d", "1/3", "2/3", 0.5], ["In", "3g", 0.7449, 0, 0.5]], "relaxed_in": "r²SCAN", "starting_structure": "a calculated one from the Open Quantum Materials Database"}, "ground_state": {"method": "r²SCAN", "program": "dft", "energy_above_hull_meV_per_atom": 0, "magnetic_order": "none"}, "notes_on_the_results": {"notes": ["The plasma frequency is 2.65 eV in the ab plane and 5.42 along c, with a root mean square of 3.80. On their own k-mesh, these sums have 0.42 states per eV and atom at the Fermi level.", "The resistivity times λ is 40.1 × 10⁻¹⁶ Ω m² in the ab plane and 9.36 along c, with a harmonic mean of 19.2."]}, "run_times": {"this_property": ["r²SCAN single point with band energies (9 atoms, 250 k-points, bands at 49 k-points): 24 s on 4 vCPUs (AMD EPYC).", "r²SCAN single point with band energies, 2 runs (9 atoms, 250 k-points): 11 s (bands at 108 k-points) and 21 s (bands at 320 k-points) on 16 vCPUs (AMD EPYC).", "BoltzTraP2, band interpolation and Boltzmann transport, 2 runs (9 atoms, 6 bands): 8 s (49 irreducible k-points) and 8 s (108 irreducible k-points) on 4 vCPUs (AMD EPYC).", "Together these used 11 vCPU-minutes."]}}